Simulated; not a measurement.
{"material": "amorphous Y₀.₇La₀.₃O₁.₅ on GaN", "family": "amorphous insulators on GaN and silicon carbide", "design": {"channel": "GaN", "host": "Y", "guest": "La", "share": 0.3, "nitrogen": 0}, "what": "band alignment of amorphous Y₀.₇La₀.₃O₁.₅ on GaN(0001)", "method": "The line-up is the mean of 10 stacks in r²SCAN, and the insulator's edges are the median of 6 vibrating cells in dielectric-dependent PBE0. All were quenched with the learned potential PET-MAD. The channel's edges are HSE06's, with spin–orbit coupling. The code is our DFT code, but for the channel's lattice and spin–orbit shift and the permittivity, which are VASP's. The interfaces are abrupt, with no interlayer. A stack has a gap if r²SCAN gives it over 0.3 eV at its one k-point. The others are averaged in, and the barriers are unsound if they are the majority. The optical permittivity is from r²SCAN in VASP.", "check_against_measurements": {"summary": "Barriers for holes were compared with 18 photoemission values from three groups, mostly of simple oxides on GaN. A change of insulator within one group's values was 0.63 eV off, against 1.03 eV for predicting no change, but among the metal oxides alone it was hardly better than predicting no change. Barriers for electrons failed the same check (1.6 eV off, no better than no change), and oxynitrides, the interface's own dipole and the other properties are unchecked.", "properties": {"barrier for holes": {"bar": "missed, with an error in a change of 0.63 eV, where 0.5 was allowed and predicting no change gives 1.03", "least_change_taken_as_resolved": "0.65 eV"}}, "failed": {"barrier for electrons": "an error in a change of 1.63 eV, against a bar of 0.50 and 1.60 for predicting no change"}}, "known_limit": "Against 12 measured cases on GaN and SiC, ten of this method's conduction edges were within about 0.8 eV, as often high as low. MgO's was about 3 eV too low, and that of an oxide of Al and Ti 1.5 eV too high. So a change in the barrier for electrons between insulators was no better than predicting none.", "caveats": ["By our own rule, a cell is partly crystallised if its cations' strongest Bragg peak is over half a perfect crystal's. Glassy ones have 0.15 to 0.4 of it, and some lie between.", "The hybrid's gaps of these glasses can miss those of real films by about 2 eV either way. Silica's is 9.9 eV against a measured 8.9 (Afanas'ev and Stesmans, 2000), and MgO's barriers on GaN are 2.3 eV for holes and 0.1 for electrons, against a measured 1.2 and 2.8 (Supardan and colleagues, 2019)."], "percent_of_stacks_with_a_gap": 100.0, "channel_gap_ev": 3.154, "values": {"electron_barrier_ev": 1.531, "hole_barrier_ev": 0.744, "insulator_gap_ev": 5.429, "density_g_cm3": 5.296, "optical_permittivity": 3.873}, "standard_errors_of_sampling": {"electron_barrier_ev": 0.164, "hole_barrier_ev": 0.157, "insulator_gap_ev": 0.097, "density_g_cm3": 0.048, "optical_permittivity": 0.044}, "partly_crystallised_but_counted_with_the_rest": {"stacks": "0 of 10", "cells_of_the_glass": "2 of 6"}, "definitions": "The barrier for holes is the channel's valence edge less the insulator's, and that for electrons is the insulator's conduction edge less the channel's. By our own rule, the glass's valence edge passes over one filled level for every 20 anions, which in oxides usually puts it 0.2 to 0.7 eV under the highest, and with nitrogen can put it further. Its conduction edge passes over up to as many empty levels that are spread over fewer than ten atoms.", "run_times": ["r²SCAN and HSE06 on the channel's crystal in our DFT code (4 atoms): 11 s on 16 vCPUs (Intel Xeon).", "melt, quench and vibrations of the glass with PET-MAD, 6 runs (100 atoms): 832 to 2,597 s each on 4 vCPUs (AMD EPYC, Intel Xeon).", "r²SCAN relaxation of the glass in our DFT code, 6 runs (100 atoms): 227 to 1,230 s each on 16 vCPUs (AMD EPYC, Intel Xeon).", "levels of the glass in our DFT code, once with HSE06 and twice with dielectric-dependent PBE0, 6 runs (100 atoms): 257 to 432 s each on 16 vCPUs (AMD EPYC, Intel Xeon).", "melt and quench of the insulator on the channel with PET-MAD, 10 runs (277 atoms): 677 to 1,670 s each on 16 vCPUs (AMD EPYC, Intel Xeon).", "r²SCAN relaxation of the stack in our DFT code, 10 runs (367 atoms): 341 to 1,315 s each on 16 vCPUs (Intel Xeon)."]}